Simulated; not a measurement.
{"formula": "SrGeO3", "space_group": "C2/c", "property": "effective masses", "method": {"name": "r²SCAN without spin–orbit coupling or phonons, as the bare bands' conductivity masses, averaged over each edge's carriers at 300 K", "program": "The DFT code and BoltzTraP2 26.3.1", "known_error": "We have no test on bands as narrow as its holes', whose masses depend strongly on the functional, and whose real carriers often hop as small polarons, while in our tests the electrons' masses of 12 semiconductors were 8% off HSE06's."}, "notes": ["A carrier's mass is the harmonic mean over directions.", "The distance to the next band is the least at one k-point, among the states within 0.1 eV of the edge.", "Coordinates of k are in the reciprocal axes of the conventional cell.", "The remaining notes are on the crystal's structure and ground state.", "A crystal with this formula and space group has been made, but this one began from another, predicted structure, and needn't have the same arrangement of atoms.", "The gap in r²SCAN is typically 20 to 30% too narrow, by our tests."], "caution": "The crystal's structure or ground state is in some doubt; see the notes after the results.", "values": {"electron_mass_mₑ": 0.43, "electron_masses_by_direction_mₑ": {"at 13° from c": 0.38, "along b": 0.46, "at 13° from the normal to the bc plane": 0.47}, "electron_density_of_states_mass_mₑ": 0.43, "effective_density_of_conduction_states_at_300_K_per_cm3": 7e+18, "conduction_bottom_at": "Γ", "distance_to_the_next_conduction_band_eV": 1.49, "hole_mass_mₑ": 4.1, "hole_masses_by_direction_mₑ": {"at 3° from [10−1]": 1.9, "along b": 7.0, "at 28° from the normal to the ab plane": 19}, "hole_density_of_states_mass_mₑ": 4.6, "effective_density_of_valence_states_at_300_K_per_cm3": 2.5e+20, "valence_top_at": "zone-boundary point k = (1, 0, 0)", "distance_to_the_next_valence_band_eV": 0.15}, "structure": {"cell": {"a": 10.736, "b": 10.325, "c": 5.53, "beta": 100.53}, "sites": [["Sr", "4e", 0, 0.1006, 0.25], ["Sr", "4e", 0, 0.6793, 0.25], ["Ge", "8f", 0.2153, 0.4084, 0.2611], ["O", "8f", 0.122, 0.1009, 0.6764], ["O", "8f", 0.1314, 0.2732, 0.1574], ["O", "8f", 0.1552, 0.4699, 0.5265]], "relaxed_in": "r²SCAN", "starting_structure": "a calculated one from the Alexandria database"}, "ground_state": {"method": "r²SCAN", "program": "dft", "energy_above_hull_meV_per_atom": 49, "magnetic_order": "none"}, "notes_on_the_results": {"notes": ["The remaining notes are on the crystal's structure and ground state.", "The crystal lies 49 meV per atom above another structure of this formula, a measured one (COD 1530475) in space group P-1."]}, "run_times": {"this_property": ["r²SCAN single point with band energies, 5 runs (20 atoms, 30 k-points): from 14 s (bands at 60 k-points) to 33 s (bands at 320 k-points) on 16 vCPUs (AMD EPYC), summing to 2.0 min.", "r²SCAN single point with band energies (20 atoms, 30 k-points, bands at 5 k-points): 9 s on 4 vCPUs (AMD EPYC).", "BoltzTraP2, band interpolation and Boltzmann transport (20 atoms, 5 bands, 579 irreducible k-points): 24 s on 4 vCPUs (Intel Xeon).", "Together these used 35 vCPU-minutes."]}}